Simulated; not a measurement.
{"material": "amorphous SiO₂/largely crystalline HfO₂ with an oxide layer of 75% Sc and 25% Mg", "family": "dipole layers between amorphous silica and largely crystalline hafnia", "design": {"dopant": "Mg", "codopant": "Sc", "share": 75}, "added_cations_1e14_per_cm2": {"Mg": 1.81, "Sc": 5.44}, "method": "Learned potentials made this structure. NEP89 quenched the two films, and PET-MAD relaxed them, and then, with every mass set to 25 u, melted the middle of the stack at 5000 K, held it at 3200 K for 4.5 ps, cooled it to 1400 K in 9 ps and then to 100 K, and relaxed it. r²SCAN at 500 eV (PAW, Γ point, dipole correction) then relaxed it for up to 12 steps, towards 0.12 eV/Å. Atoms tagged 0 stayed where the potentials put them, and those tagged 2 moved as one body. The undoped stacks' and crystalline oxides' values were calculated beforehand in the DFT code, with the same PAW files. A threshold shift is the vacuum step of a blank, which is the same stack with a layer of HfO₂, less this stack's.", "check_against_measurements": "This method missed its check: for six elements, differences between mean shifts were 0.32 V off, where 0.25 was allowed and predicting no change gives 0.44. That supports a large change's direction, and not its size. The other quantities are unchecked. Measured with Sc alone, in other stacks: −0.05 V for a whole film of its oxide, with fixed charge taken out (Adachi et al., ECS Transactions 11(4), 157, 2007).", "limits": "There is no silicon channel, gate metal or fixed charge, and the layer was put at the interface by hand. The potentials have no explicit long-range electrostatics. PET-MAD's energies favour large dipoles more than r²SCAN's do, so it probably exaggerates differences between layers. The slab's free faces can set its gap. The melt's height is fixed by an assumed volume for each oxide, which the added thickness mostly repeats.", "note": "This is one small glass. Its step scatters from glass to glass by 0.6 to 1.2 V, depending on the layer, so only the mean of many is a prediction. A state's shares are as the DFT code divides it among the atoms, and another division would give other shares.", "zero_of_the_shifts": "The blank only adds HfO₂ to HfO₂, which should shift nothing, yet its vacuum step lies 0.26 ± 0.05 V from that of the stack with no layer, for an unknown cause. So the zero of these shifts is unsure by about that much, and those from the blank were mostly more negative than the measured ones. This layer's mean shift is negative from the blank and positive from the stack with no layer, so the calculation doesn't show which way it moves a threshold.", "threshold_shift_of_all_cells_V": {"mean": -0.183, "standard_error": 0.07, "cells": 128, "mean_from_the_stack_with_no_layer": 0.082}, "r2SCAN": {"vacuum_step_hafnia_less_silica_eV": -1.403, "slab_gap_eV": 3.978, "highest_filled_state_shares": {"O": 0.95, "Si": 0.03, "Hf": 0.0, "Mg": 0.01, "Sc": 0.0}, "lowest_empty_state_shares": {"O": 0.45, "Si": 0.02, "Hf": 0.32, "Mg": 0.0, "Sc": 0.2}, "threshold_shift_V": -0.091, "largest_force_left_eV_per_angstrom": 0.089, "dopants": {"Mg": {"effective_coordination_number": 4.04, "oxygen_bond_angstrom": 1.971, "share_of_its_oxygens_on_Si": 0.38, "share_of_its_oxygens_on_Hf": 0.62}, "Sc": {"effective_coordination_number": 4.55, "oxygen_bond_angstrom": 2.036, "share_of_its_oxygens_on_Si": 0.54, "share_of_its_oxygens_on_Hf": 0.68}}, "Si_O_Si_bridges": 37, "oxygens_on_one_Si": 22, "O_O_bonds": 0}, "HSE06_on_that_structure": {"vacuum_step_hafnia_less_silica_eV": -1.484, "slab_gap_eV": 5.131}, "structure_from_the_learned_potentials": {"cell_angstrom": [10.5, 10.5, 28.0], "elements": "O Si Si O O Si Si O O Si O O Si O O O O O Si O O O O O O O O O Si O O Si O O O Si Si O O O Si O O O Si O O Si O O Si Si Si O Si O O O O Si O O Si Si Si O Si Si O O O O Hf Hf O Hf Hf O O O Hf Hf O O O O O O O O O O Hf O O O Hf Hf Hf O O O O O O Hf O Hf O O O O O O O O O Hf Hf Hf O O O Hf O O O Hf O O Hf Hf Hf O O Hf O O Hf O O Hf O Hf O Mg Mg Sc O O O O O Sc O Sc O O Sc Sc Sc O O", "tags": "1000101111101001001100001010101011101111000010000101110001101010001001101211121122121222121222211212211122211212112222212111111212112122221111221111111111111111111", "positions_angstrom": [[0.019, 0.055, 9.738], [2.773, 7.508, 5.887], [5.548, 6.995, 6.691], [3.584, 1.217, 7.632], [2.976, 1.138, 10.234], [3.217, 6.475, 8.397], [10.212, 6.599, 9.819], [4.244, 4.27, 13.294], [4.778, 10.116, 9.513], [6.25, 9.731, 10.189], [8.227, 2.439, 9.155], [2.497, 7.604, 7.486], [3.542, 3.402, 12.056], [8.548, 8.969, 5.729], [0.393, 4.509, 6.466], [0.48, 8.673, 12.398], [6.854, 7.806, 7.203], [10.115, 5.268, 8.828], [4.136, 1.049, 9.102], [5.014, 6.474, 12.102], [9.142, 8.653, 8.299], [6.147, 5.694, 5.929], [2.276, 0.732, 5.499], [8.913, 0.657, 7.266], [8.072, 5.296, 14.566], [10.33, 0.14, 5.122], [1.931, 3.264, 11.957], [8.212, 4.478, 7.173], [10.281, 10.053, 12.975], [4.796, 1.503, 5.349], [8.7, 6.828, 10.276], [2.027, 4.667, 6.419], [3.23, 6.702, 10.024], [0.482, 0.936, 12.409], [5.335, 2.07, 9.474], [0.05, 9.358, 8.72], [5.436, 3.678, 9.462], [3.591, 8.749, 11.759], [7.092, 2.26, 11.644], [2.386, 6.739, 12.663], [6.69, 4.342, 6.63], [7.545, 0.778, 5.006], [4.416, 7.71, 5.735], [2.776, 3.269, 6.01], [7.982, 3.119, 10.623], [5.593, 3.934, 7.772], [2.401, 5.958, 5.451], [9.656, 5.201, 7.281], [9.346, 6.672, 6.67], [7.419, 0.011, 9.43], [8.824, 0.057, 5.734], [1.268, 4.004, 15.709], [0.807, 7.059, 12.417], [0.6, 7.906, 9.348], [1.202, 10.078, 5.827], [2.55, 5.073, 7.907], [4.798, 6.534, 8.051], [0.552, 6.152, 11.112], [4.237, 3.95, 10.598], [6.364, 1.635, 5.763], [6.814, 4.34, 10.176], [6.475, 1.238, 7.345], [8.72, 6.656, 13.963], [3.366, 1.736, 6.116], [7.773, 1.135, 8.328], [0.888, 9.844, 7.417], [3.592, 7.138, 11.591], [8.456, 7.984, 6.995], [6.737, 3.186, 5.518], [1.366, 5.588, 16.223], [6.292, 8.17, 10.124], [1.851, 8.677, 5.233], [4.451, 3.061, 18.725], [4.564, 2.073, 22.569], [2.661, 1.821, 18.698], [7.967, 3.105, 18.651], [10.188, 5.687, 17.654], [2.813, 0.925, 22.993], [7.768, 2.183, 16.815], [8.02, 9.895, 17.022], [2.811, 9.991, 21.465], [6.316, 9.989, 21.464], [6.026, 0.97, 14.783], [4.564, 3.326, 20.987], [9.633, 2.013, 19.008], [6.316, 8.616, 22.934], [9.814, 8.615, 22.945], [8.075, 8.578, 20.982], [0.015, 3.771, 14.719], [2.812, 6.177, 22.994], [6.373, 9.776, 19.331], [4.564, 0.602, 21.178], [9.811, 4.735, 21.47], [8.063, 5.854, 21.174], [6.315, 0.924, 22.992], [9.729, 7.705, 17.652], [8.012, 8.809, 18.852], [4.563, 7.324, 22.566], [7.296, 0.94, 13.101], [1.056, 8.578, 20.982], [8.066, 3.328, 20.985], [9.83, 9.641, 19.394], [5.632, 6.363, 15.565], [0.672, 3.54, 17.188], [1.063, 0.605, 21.176], [2.81, 4.737, 21.472], [4.562, 5.851, 21.179], [0.893, 2.82, 19.035], [6.273, 4.458, 19.169], [6.315, 3.366, 22.94], [2.781, 9.565, 19.22], [8.066, 0.605, 21.173], [7.14, 7.148, 18.435], [4.441, 1.834, 16.723], [1.062, 3.326, 20.99], [2.809, 8.617, 22.933], [6.313, 6.176, 22.992], [8.066, 2.072, 22.567], [6.313, 4.738, 21.469], [5.989, 5.864, 17.524], [4.565, 8.576, 20.982], [8.692, 2.174, 13.833], [6.179, 1.911, 18.701], [6.231, 0.702, 16.981], [1.117, 9.673, 17.107], [8.379, 4.702, 17.25], [9.998, 4.629, 19.324], [8.065, 7.324, 22.565], [4.442, 4.423, 17.268], [9.809, 3.364, 22.943], [9.717, 9.218, 16.142], [0.983, 8.623, 18.857], [1.06, 7.325, 22.566], [2.774, 4.371, 19.31], [9.81, 6.172, 22.994], [9.814, 9.986, 21.467], [9.813, 0.921, 22.994], [1.061, 5.852, 21.178], [5.935, 5.543, 13.883], [6.023, 10.311, 11.726], [4.717, 9.847, 17.26], [4.527, 2.625, 14.772], [2.813, 3.366, 22.945], [1.063, 2.071, 22.571], [8.673, 10.08, 12.727], [1.089, 1.32, 10.59], [4.69, 8.705, 18.944], [10.488, 2.922, 12.857], [7.465, 6.822, 12.89], [2.6, 3.25, 15.256], [6.19, 3.689, 14.811], [10.492, 10.104, 14.59], [4.068, 1.91, 12.778], [2.907, 5.715, 17.8], [1.328, 6.686, 18.596], [4.012, 0.068, 11.708], [10.248, 6.414, 13.479], [9.371, 3.516, 11.303], [2.972, 0.217, 17.495], [6.94, 6.599, 10.919], [8.314, 3.443, 15.344], [4.405, 6.925, 18.152], [8.832, 7.844, 15.044]]}, "structure_after_r2SCAN": {"cell_angstrom": [10.5, 10.5, 28.0], "elements": "O Si Si O O Si Si O O Si O O Si O O O O O Si O O O O O O O O O Si O O Si O O O Si Si O O O Si O O O Si O O Si O O Si Si Si O Si O O O O Si O O Si Si Si O Si Si O O O O Hf Hf O Hf Hf O O O Hf Hf O O O O O O O O O O Hf O O O Hf Hf Hf O O O O O O Hf O Hf O O O O O O O O O Hf Hf Hf O O O Hf O O O Hf O O Hf Hf Hf O O Hf O O Hf O O Hf O Hf O Mg Mg Sc O O O O O Sc O Sc O O Sc Sc Sc O O", "tags": "1000101111101001001100001010101011101111000010000101110001101010001001101211121122121222121222211212211122211212112222212111111212112122221111221111111111111111111", "positions_angstrom": [[0.03, 0.07, 9.716], [2.773, 7.508, 5.887], [5.548, 6.995, 6.691], [3.584, 1.217, 7.632], [3.023, 1.049, 10.201], [3.217, 6.475, 8.397], [10.239, 6.595, 9.804], [4.236, 4.14, 13.222], [4.812, 10.052, 9.418], [6.274, 9.651, 10.095], [8.229, 2.445, 9.126], [2.497, 7.604, 7.486], [3.534, 3.289, 11.982], [8.548, 8.969, 5.729], [0.393, 4.509, 6.466], [0.54, 8.559, 12.317], [6.854, 7.806, 7.203], [10.115, 5.268, 8.828], [4.176, 0.999, 9.071], [5.039, 6.352, 12.004], [9.142, 8.653, 8.299], [6.147, 5.694, 5.929], [2.276, 0.732, 5.499], [8.913, 0.657, 7.266], [8.118, 5.116, 14.389], [10.33, 0.14, 5.122], [1.929, 3.126, 11.831], [8.212, 4.478, 7.173], [10.306, 9.941, 12.829], [4.796, 1.503, 5.349], [8.74, 6.834, 10.279], [2.027, 4.667, 6.419], [3.217, 6.654, 10.014], [0.532, 0.817, 12.307], [5.366, 2.022, 9.458], [0.05, 9.358, 8.72], [5.42, 3.632, 9.435], [3.628, 8.641, 11.749], [7.08, 2.186, 11.582], [2.43, 6.624, 12.652], [6.69, 4.342, 6.63], [7.545, 0.778, 5.006], [4.416, 7.71, 5.735], [2.776, 3.269, 6.01], [7.962, 3.094, 10.598], [5.593, 3.934, 7.772], [2.401, 5.958, 5.451], [9.656, 5.201, 7.281], [9.346, 6.672, 6.67], [7.444, -0.008, 9.412], [8.824, 0.057, 5.734], [1.315, 3.733, 15.483], [0.861, 6.95, 12.366], [0.614, 7.91, 9.336], [1.202, 10.078, 5.827], [2.55, 5.073, 7.907], [4.798, 6.534, 8.051], [0.62, 6.081, 11.04], [4.203, 3.882, 10.534], [6.364, 1.635, 5.763], [6.789, 4.298, 10.165], [6.475, 1.238, 7.345], [8.736, 6.493, 13.804], [3.366, 1.736, 6.116], [7.773, 1.135, 8.328], [0.888, 9.844, 7.417], [3.617, 7.038, 11.57], [8.456, 7.984, 6.995], [6.737, 3.186, 5.518], [1.491, 5.297, 15.981], [6.309, 8.096, 10.0], [1.851, 8.677, 5.233], [4.491, 2.684, 18.438], [4.606, 1.659, 22.283], [2.685, 1.445, 18.434], [8.026, 2.755, 18.405], [10.257, 5.344, 17.405], [2.855, 0.511, 22.707], [7.785, 1.893, 16.574], [8.056, 9.624, 16.826], [2.852, 9.576, 21.18], [6.358, 9.575, 21.178], [6.049, 0.755, 14.593], [4.605, 2.912, 20.701], [9.692, 1.633, 18.698], [6.358, 8.202, 22.648], [9.856, 8.201, 22.659], [8.116, 8.164, 20.696], [0.018, 3.623, 14.541], [2.853, 5.763, 22.708], [6.406, 9.378, 19.05], [4.606, 0.187, 20.892], [9.853, 4.321, 21.184], [8.105, 5.44, 20.888], [6.356, 0.51, 22.706], [9.806, 7.367, 17.372], [8.059, 8.442, 18.588], [4.605, 6.91, 22.28], [7.333, 0.774, 12.95], [1.097, 8.164, 20.696], [8.108, 2.914, 20.699], [9.887, 9.264, 19.109], [5.671, 6.163, 15.384], [0.685, 3.276, 16.946], [1.104, 0.191, 20.891], [2.852, 4.323, 21.186], [4.604, 5.437, 20.893], [0.938, 2.448, 18.748], [6.302, 4.081, 18.905], [6.357, 2.952, 22.654], [2.834, 9.181, 18.946], [8.107, 0.19, 20.888], [7.259, 6.758, 18.162], [4.478, 1.503, 16.546], [1.104, 2.912, 20.704], [2.851, 8.203, 22.648], [6.355, 5.762, 22.706], [8.107, 1.657, 22.281], [6.355, 4.324, 21.183], [6.09, 5.492, 17.273], [4.606, 8.162, 20.696], [8.75, 1.974, 13.666], [6.233, 1.54, 18.486], [6.287, 0.361, 16.769], [1.202, 9.32, 16.844], [8.396, 4.392, 17.028], [10.02, 4.249, 19.056], [8.107, 6.91, 22.279], [4.51, 4.052, 16.947], [9.851, 2.95, 22.658], [9.766, 8.993, 15.953], [1.038, 8.24, 18.58], [1.102, 6.911, 22.28], [2.837, 3.991, 19.017], [9.852, 5.758, 22.708], [9.855, 9.572, 21.181], [9.855, 0.506, 22.709], [1.103, 5.438, 20.892], [5.986, 5.364, 13.718], [6.03, 10.19, 11.639], [4.767, 9.491, 16.982], [4.584, 2.44, 14.67], [2.855, 2.952, 22.659], [1.104, 1.657, 22.286], [8.713, 9.935, 12.51], [1.161, 1.32, 10.524], [4.728, 8.336, 18.661], [10.478, 2.783, 12.729], [7.477, 6.674, 12.758], [2.585, 2.884, 15.048], [6.257, 3.499, 14.638], [10.462, 9.994, 14.45], [4.084, 1.798, 12.673], [2.998, 5.37, 17.539], [1.382, 6.3, 18.355], [4.026, -0.04, 11.654], [10.291, 6.282, 13.397], [9.33, 3.532, 11.277], [3.02, -0.154, 17.218], [6.953, 6.525, 10.806], [8.321, 3.235, 15.156], [4.511, 6.53, 17.947], [8.794, 7.711, 14.846]]}, "run_times": ["melt and quench of 2 cells with the learned potential PET-MAD, 64 runs (163 atoms): 2,967 to 6,470 s each on 4 vCPUs (AMD EPYC, Intel Xeon).", "r²SCAN relaxation, 128 runs (163 atoms): 99 to 826 s each on 16 vCPUs (AMD EPYC, Intel Xeon).", "HSE06 single point, 4 runs (163 atoms): 669 to 952 s each on 16 vCPUs (Intel Xeon)."]}